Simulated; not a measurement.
{"formula": "NaNO2", "space_group": "Imm2", "property": "the elastic constants, and the bulk, shear and Young's moduli", "method": {"name": "small strains, starting from the crystal as relaxed in SCAN", "program": "VASP 6.6.1", "run_in": "SCAN", "as_run": ["VASP strained the relaxed crystal, in SCAN."], "by_quantity": ["bulk modulus: SCAN, Hill's mean"], "in_general": "The cell is strained slightly along each independent direction, its atoms are relaxed, and the elastic constants are read from the stresses, in the ground state's own method and magnetic order. The moduli are Hill's means for a dense polycrystal at 0 K. They say how a perfect crystal gives at first, and nothing of when it yields or breaks. Our DFT code, VASP or ABINIT gives the forces and stresses, and our own scripts fit the constants to them. Outside our DFT code they also relax the atoms, and they correct VASP's stress for its cutoff."}, "notes": ["VASP strained the relaxed crystal, in SCAN."], "caution": "Some of these results are doubtful; see the notes after them.", "structure": {"cell": {"a": 3.454, "b": 5.356, "c": 5.478}, "sites": [["Na", "2a", 0, 0, 0], ["N", "2a", 0, 0, 0.4639], ["O", "4d", 0, 0.197, 0.5882]], "relaxed_in": "SCAN", "starting_structure": "a measured one from the Crystallography Open Database"}, "values": {"bulk_modulus_in_GPa": 32, "shear_modulus_in_GPa": 14, "Young's_modulus_in_GPa": 36}, "notes_on_the_results": {"notes": ["Elastic constants in GPa (atoms relaxed under strains of about 1%, x along a and y in the plane of a and b): C₁₁ = 36.3, C₁₂ = 26.2, C₁₃ = 12.4, C₂₂ = 87.7, C₂₃ = 16.1, C₃₃ = 79.2, C₄₄ = 16.3, C₅₅ = 5.5, C₆₆ = 10.5.", "A polycrystal, by Hill's mean: bulk modulus 32.1 GPa, shear modulus 13.8 GPa, Young's modulus 36.3 GPa, Poisson's ratio 0.31. The crystal is so anisotropic that the mean is only a rough guide, since Reuss's and Voigt's bounds put the shear modulus between 11.3 and 16.4 GPa."]}, "run_times": {"this_calculation": ["The learned potential PET-OMat, finite-difference Hessian to precondition DFT's relaxation, 7 runs (4 atoms): 6 to 12 s each on 4 vCPUs (AMD EPYC), summing to 73 s.", "VASP, SCAN relaxation in a fixed cell for the elastic constants, 6 runs (4 atoms, 384 k-points): from 2.4 min (5 steps) to 4.1 min (6 steps) on 16 vCPUs, summing to 17 min.", "VASP, SCAN relaxation in a fixed cell for the elastic constants (4 atoms, 384 k-points, 2 steps): 95 s on 4 vCPUs (Intel Xeon).", "Together these used 4.6 vCPU-hours."]}}